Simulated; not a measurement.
{"formula": "Ba5O4", "space_group": "I4/m", "property": "electric field gradients and quadrupole couplings", "method": {"name": "r²SCAN+rVV10", "program": "dft", "known_error": "In our tests on 74 crystals, 83 quadrupole couplings of various elements lay typically 10% from the measured ones, and within 25% four times in five, though small ones can be far off."}, "notes": ["The gradients are for atoms at rest. Vzz is the tensor's principal value of largest size. A coupling is the size of eQVzz/h, for the isotope's tabulated quadrupole moment Q (Stone, IAEA, INDC(NDS)-0833, 2021). A site's number counts its element's sites in the structure's order."], "caution": "Some of these results are doubtful; see the notes after them.", "structure": {"cell": {"a": 8.808, "c": 5.542}, "sites": [["Ba", "2a", 0, 0, 0], ["Ba", "8h", 0.1868, 0.3896, 0], ["O", "8h", 0.0999, 0.701, 0]], "relaxed_in": "r²SCAN+rVV10", "starting_structure": "a calculated one from the Alexandria database"}, "values": {"sites": {"Ba1": {"Vzz_1e21_V_per_m2": 25.5, "asymmetry": 0.0, "isotope": "137Ba", "quadrupole_coupling_size_MHz": 145, "highest_NQR_line_MHz": 72.6}, "Ba2": {"Vzz_1e21_V_per_m2": 7.12, "asymmetry": 0.26, "isotope": "137Ba", "quadrupole_coupling_size_MHz": 40.6, "highest_NQR_line_MHz": 20.6}, "O": {"Vzz_1e21_V_per_m2": -0.66, "asymmetry": 0.67, "Vzz_axis": "at right angles to c (towards a neighbouring Ba)", "isotope": "17O", "quadrupole_coupling_size_MHz": 0.408, "highest_NQR_line_MHz": 0.114}}}, "ground_state": {"method": "r²SCAN+rVV10", "program": "dft", "energy_above_hull_meV_per_atom": 62, "magnetic_order": "none"}, "notes_on_the_results": {"notes": ["By Löwdin's projections, O's p orbital along the axis of Vzz holds 1.66 electrons, and the two across it 1.66 each on average. These counts move charge from anions to cations, so they compare only between sites with like neighbours, and to about 0.03 electron. In our tests an imbalance of under 0.2 electron followed the gradient poorly.", "At Ba1 and Ba2, a coarser mesh of k-points may change the gradient by up to a quarter, or by 0.04 × 10²¹ V/m² where it is small."]}, "run_times": {"this_property": ["r²SCAN+rVV10 single point with electric field gradients, 2 runs (9 atoms): 9 s (864 k-points) and 14 s (2,048 k-points) on 16 vCPUs (AMD EPYC).", "r²SCAN+rVV10 single point (9 atoms, 384 k-points): 8 s on 16 vCPUs (AMD EPYC).", "Together these used 8.3 vCPU-minutes."]}}